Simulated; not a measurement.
{"formula": "CaSO4", "space_group": "P6_422", "property": "dielectric response", "method": {"name": "r²SCAN perturbation theory, at 0 K", "program": "dft", "known_error": "In our tests against measurements, in r²SCAN, electronic permittivities of main-group and closed-shell compounds were typically 4% too high (65 crystals), and static ones under 20 were 4% off (85, mostly measured at room temperature)."}, "notes": ["The indices and the reflectance, at normal incidence, hold well below the gap and above the vibrations, and the polarisability is by Clausius and Mossotti's relation. A single permittivity is a mean over directions, and the single index and the reflectance follow from the mean electronic permittivity. The principal indices are listed lowest first, and the birefringence is their spread.", "Tensors have x along a and y in the plane of a and b, and a Born tensor is that of the atom at its site's listed position, with a row for each direction of the field.", "The listed frequencies are harmonic, at Γ and transverse, with each degenerate set given once. Stability away from Γ wasn't calculated.", "The static permittivity is for a cell that keeps its shape, so it leaves out any part from a piezoelectric strain.", "The remaining notes are on the crystal's structure and ground state.", "A real form can lie above another if it is made at high pressure or temperature. DFT can also misrank two forms, as r²SCAN puts rutile above anatase, and hcp Co above bcc.", "The gap in r²SCAN is typically 20 to 30% too narrow, by our tests."], "values": {"static_permittivity": 5.95, "electronic_permittivity": 2.34, "ionic_permittivity": 3.61, "refractive_index": 1.53, "principal_refractive_indices": [1.507, 1.507, 1.574], "birefringence": 0.066, "reflectance_below_the_gap": 0.044, "electronic_polarisability_Å3_per_formula_unit": 6.52, "static_permittivity_tensor": [[5.09, 0, 0], [0, 5.09, 0], [0, 0, 7.67]], "electronic_permittivity_tensor": [[2.27, 0, 0], [0, 2.27, 0], [0, 0, 2.48]], "born_charges_e": [{"site": "Ca", "mean": 2.51, "tensor": [[1.89, 0, 0], [0, 2.93, 0], [0, 0, 2.7]]}, {"site": "S", "mean": 3.46, "tensor": [[2.79, 0, 0], [0, 3.72, 0], [0, 0, 3.86]]}, {"site": "O", "mean": -1.49, "tensor": [[-2.01, 0.09, 0.53], [-0.01, -0.82, -0.05], [0.55, -0.11, -1.64]]}], "infrared_active_frequencies_cm-1": [115, 123, 151, 169, 208, 226, 256, 580, 622, 656, 1101, 1136, 1146], "permittivity_that_each_adds": [0.0, 0.08, 0.01, 0.27, 1.55, 0.12, 1.09, 0.06, 0.0, 0.05, 0.22, 0.13, 0.03], "other_optical_frequencies_cm-1": [42, 124, 130, 142, 177, 197, 216, 220, 275, 415, 445, 480, 499, 595, 609, 666, 1012, 1020, 1097, 1156, 1172], "highest_polar_longitudinal_frequency_cm-1": 1231}, "measured": ["Measured on CaSO4 (anhydrite, Cmcm): electronic permittivity 2.5 (polycrystal, at optical frequencies).", "Measured on CaSO4 (anhydrite, Cmcm): electronic permittivity 2.5 (polycrystal, optical frequencies).", "Measured on CaSO4 (Cmcm): highest zone-centre phonon 1160 cm⁻¹ (Raman).", "Measured: refractive index 1.505 (soluble anhydrite).", "Measured on CaSO4 (anhydrite, Cmcm): size of the birefringence 0.044 (at 589 nm).", "Measured on CaSO4 (anhydrite, Cmcm): size of the birefringence 0.043 (single crystal, at 589 nm).", "Measured on CaSO4 (anhydrite, Cmcm): static permittivity 6.09 (60 Hz, 250 mesh powder in liquid, powder in dielectric liquid).", "Measured on CaSO4 (anhydrite, Cmcm): static permittivity 6.6.", "Measured on CaSO4 (anhydrite, Cmcm): static permittivity 6.3."], "structure": {"cell": {"a": 6.987, "c": 6.28}, "sites": [["Ca", "3c", 0.5, 0, 0], ["S", "3d", 0.5, 0, 0.5], ["O", "12k", 0.1363, 0.4472, 0.6917]], "relaxed_in": "r²SCAN", "starting_structure": "a measured one from the Crystallography Open Database"}, "ground_state": {"method": "r²SCAN", "program": "dft", "energy_above_hull_meV_per_atom": 13, "magnetic_order": "none"}, "notes_on_the_results": {"notes": ["Of the 3.61 that the ions add to the mean permittivity, 1.55 comes from the vibration at 208 cm⁻¹ (kinetic energy 69% Ca and 26% O) and 1.09 from that at 256 cm⁻¹ (58% Ca and 34% O). The lowest vibration that adds 0.1 or more is at 169 cm⁻¹ (70% O and 21% Ca), and adds 0.27. The polar vibrations' mean frequency, weighted by what each adds and taken over inverse squares, is 233 cm⁻¹. That leaves out those under 169 cm⁻¹, which together add only 0.09.", "The lowest optical vibration's kinetic energy is 56% O, 29% S and 15% Ca, and the highest one's 56% O and 43% S.", "The remaining notes are on the crystal's structure and ground state.", "The crystal's relaxation began in space group C222 with 18 atoms in the primitive cell, and ended within 0.03 Å of the higher symmetry of space group P6_422.", "The crystal lies 13 meV per atom above another structure of this formula, a measured one (COD 9017811) in space group Cmcm."]}, "run_times": {"this_property": ["r²SCAN DFPT Γ-point phonons, permittivity and Born charges with their ground state (18 atoms, 4×4×4 k-mesh, further k-points of its own for the field's response): 41 s on 16 vCPUs (AMD EPYC)."]}}